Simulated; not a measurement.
{"series": "Core levels after adsorption of SiH2I2 on the metals, nitrides and oxides that meet in selective deposition", "what_changes": "the surface", "about": "These values are gathered from the members' own records, and the series may have further members that aren't given here. A pair of members is compared in the methods that have both. The methods disagree on it if two put it in opposite orders, each by more than any stated margin, and it's otherwise too close to tell if one is within that margin. Signs are counted likewise. A percentage is null where the mean size is within the margin. Agreement between methods doesn't show that they're right.", "quantities": [{"quantity": "Si 2p3/2 binding energy from the Fermi level, in eV", "methods_and_checks": ["Plane-wave PAW DFT in VASP 6.6.1, as the difference of total energies with and without a core hole, corrected on a surface for the hole's periodic images. Each functional takes the same structure, which r²SCAN+rVV10 in our DFT code relaxed, mostly from a learned potential's proposal. Each element's binding energies are tied to one measured line, so the functionals' agreement on their size shows little, and it's their changes between members that test them. The runs have a frozen core, and on our test molecules r²SCAN's 2p shifts of Al, Si, P and S were on average 6 to 7% larger than all-electron PySCF's, by up to 0.6 eV, and some metals' were off by as large a share or more. A small shift whose initial- and final-state parts nearly cancel can be off by a larger one. A member with unlike atoms of an element gives the sort that its note names. Unless the quantity names an element, that atom can be of another element from one member to the next, as the one that binds comes first. Outside metals each face has its own zero, its vacuum level, so a change of binding energy between faces includes that of their potentials, and spectra wouldn't show it as it stands. Members can differ in their site and coverage, and their own records have the known errors."], "members": [{"member": "bare Cu(111)", "note": "2p3/2 of Si in SiH2I2, bonded to 2 H, and to 2 Cu of the surface; its own record has a doubt; its sort is unchecked against measurements", "r²SCAN": 100.17, "RPBE": 100.19, "PBEsol": 100.21}, {"member": "bare Co(0001)", "note": "2p3/2 of Si in SiH2I2, bonded to 2 H and 2 I; its sort is unchecked against measurements", "r²SCAN": 100.69, "RPBE": 100.61, "PBEsol": 100.66}, {"member": "Ru(0001), with a quarter layer of O in hcp hollows (2×2)", "note": "2p3/2 of Si in SiH2I2, bonded to 2 H and 2 I, and to O of the surface; its sort is unchecked against measurements", "r²SCAN": 100.58, "RPBE": 100.54, "PBEsol": 100.52}, {"member": "Mo(110), with half a layer of O in threefold hollows (2×1)", "note": "2p3/2 of Si in SiH2I2, bonded to 2 H and 2 I; its sort is unchecked against measurements", "r²SCAN": 101.41, "RPBE": 101.29, "PBEsol": 101.31}, {"member": "bare W(110)", "note": "2p3/2 of Si in SiH2I2, bonded to 2 H and 2 I, and to 4 W of the surface; its sort is unchecked against measurements", "r²SCAN": 100.32, "RPBE": 100.3, "PBEsol": 100.36}, {"member": "bare TiN(100)", "note": "2p3/2 of Si in SiH2I2, bonded to 2 H, and to Ti of the surface; its own record has a doubt; its sort is unchecked against measurements", "r²SCAN": 99.76, "RPBE": 99.75, "PBEsol": 99.77}], "agreement": {"margin": 0.1, "all methods": {"on_each_member's_sign": {"agree": 6, "disagree": 0}, "on_each_pair's_order": {"agree": 14, "disagree": 0, "too_close_to_tell": 1}}, "RPBE against r²SCAN": {"on_each_member's_sign": {"agree": 6, "disagree": 0}, "on_each_pair's_order": {"agree": 14, "disagree": 0, "too_close_to_tell": 1}, "mean_difference": -0.0417, "mean_absolute_difference_as_percent_of_the_mean_size": 0.0, "mean_absolute_difference_in_changes_between_members_as_percent_of_their_mean_size": 9.2}, "PBEsol against r²SCAN": {"on_each_member's_sign": {"agree": 6, "disagree": 0}, "on_each_pair's_order": {"agree": 15, "disagree": 0}, "mean_difference": -0.0167, "mean_absolute_difference_as_percent_of_the_mean_size": 0.0, "mean_absolute_difference_in_changes_between_members_as_percent_of_their_mean_size": 10.3}}}, {"quantity": "shift from free SiH2I2's Si bonded to 2 H and 2 I, in eV", "methods_and_checks": ["Plane-wave PAW DFT in VASP 6.6.1, as the difference of total energies with and without a core hole, corrected on a surface for the hole's periodic images. Each functional takes the same structure, which r²SCAN+rVV10 in our DFT code relaxed, mostly from a learned potential's proposal. Each element's binding energies are tied to one measured line, so the functionals' agreement on their size shows little, and it's their changes between members that test them. The runs have a frozen core, and on our test molecules r²SCAN's 2p shifts of Al, Si, P and S were on average 6 to 7% larger than all-electron PySCF's, by up to 0.6 eV, and some metals' were off by as large a share or more. A small shift whose initial- and final-state parts nearly cancel can be off by a larger one. A member with unlike atoms of an element gives the sort that its note names. Unless the quantity names an element, that atom can be of another element from one member to the next, as the one that binds comes first. Outside metals each face has its own zero, its vacuum level, so a change of binding energy between faces includes that of their potentials, and spectra wouldn't show it as it stands. Members can differ in their site and coverage, and their own records have the known errors."], "members": [{"member": "bare Cu(111)", "note": "2p3/2 of Si in SiH2I2, bonded to 2 H, and to 2 Cu of the surface; counted from free SiH2I2's Si bonded to 2 H and 2 I; its own record has a doubt; its sort is unchecked against measurements", "r²SCAN": -3.01, "RPBE": -3.05, "PBEsol": -2.83}, {"member": "bare Co(0001)", "note": "2p3/2 of Si in SiH2I2, bonded to 2 H and 2 I; counted from free SiH2I2's Si bonded to 2 H and 2 I; its sort is unchecked against measurements", "r²SCAN": -2.32, "RPBE": -2.46, "PBEsol": -2.21}, {"member": "Ru(0001), with a quarter layer of O in hcp hollows (2×2)", "note": "2p3/2 of Si in SiH2I2, bonded to 2 H and 2 I, and to O of the surface; counted from free SiH2I2's Si bonded to 2 H and 2 I; its sort is unchecked against measurements", "r²SCAN": -2.24, "RPBE": -2.28, "PBEsol": -2.15}, {"member": "Mo(110), with half a layer of O in threefold hollows (2×1)", "note": "2p3/2 of Si in SiH2I2, bonded to 2 H and 2 I; counted from free SiH2I2's Si bonded to 2 H and 2 I; its sort is unchecked against measurements", "r²SCAN": -1.52, "RPBE": -1.65, "PBEsol": -1.5}, {"member": "bare W(110)", "note": "2p3/2 of Si in SiH2I2, bonded to 2 H and 2 I, and to 4 W of the surface; counted from free SiH2I2's Si bonded to 2 H and 2 I; its sort is unchecked against measurements", "r²SCAN": -2.78, "RPBE": -2.86, "PBEsol": -2.69}, {"member": "bare TiN(100)", "note": "2p3/2 of Si in SiH2I2, bonded to 2 H, and to Ti of the surface; counted from free SiH2I2's Si bonded to 2 H and 2 I; its own record has a doubt; its sort is unchecked against measurements", "r²SCAN": -5.55, "RPBE": -5.46, "PBEsol": -5.29}, {"member": "β-Si₃N₄(0001) with 6.0 NH₂ and 6.0 NH per nm²", "note": "2p3/2 of Si in SiH2I2, bonded to 2 H and 2 I, and to N of the surface; counted from free SiH2I2's Si bonded to 2 H and 2 I; its sort is unchecked against measurements", "r²SCAN": -2.79, "HSE06": -2.75, "PBEsol": -2.85}, {"member": "hydroxylated α-Al₂O₃(0001), with 15.3 bridging OH per nm²", "note": "2p3/2 of Si in SiH2I2, bonded to 2 H and 2 I, and to O of the surface; counted from free SiH2I2's Si bonded to 2 H and 2 I; its sort is unchecked against measurements", "r²SCAN": -2.13, "HSE06": -2.08, "PBEsol": -2.18}], "agreement": {"margin": 0.1, "all methods": {"on_each_member's_sign": {"agree": 8, "disagree": 0}, "on_each_pair's_order": {"agree": 23, "disagree": 0, "too_close_to_tell": 5}}, "PBEsol against r²SCAN": {"on_each_member's_sign": {"agree": 8, "disagree": 0}, "on_each_pair's_order": {"agree": 23, "disagree": 0, "too_close_to_tell": 5}, "mean_difference": 0.08, "mean_absolute_difference_as_percent_of_the_mean_size": 3.8, "mean_absolute_difference_in_changes_between_members_as_percent_of_their_mean_size": 10.5}, "RPBE against r²SCAN": {"on_each_member's_sign": {"agree": 6, "disagree": 0}, "on_each_pair's_order": {"agree": 14, "disagree": 0, "too_close_to_tell": 1}, "mean_difference": -0.0567, "mean_absolute_difference_as_percent_of_the_mean_size": 3.0, "mean_absolute_difference_in_changes_between_members_as_percent_of_their_mean_size": 6.4}, "HSE06 against r²SCAN": {"on_each_member's_sign": {"agree": 2, "disagree": 0}, "on_each_pair's_order": {"agree": 1, "disagree": 0}, "mean_difference": 0.045, "mean_absolute_difference_as_percent_of_the_mean_size": 1.8, "mean_absolute_difference_in_changes_between_members_as_percent_of_their_mean_size": 1.5}}}, {"quantity": "I 3d5/2 binding energy from the Fermi level, in eV", "methods_and_checks": ["Plane-wave PAW DFT in VASP 6.6.1, as the difference of total energies with and without a core hole, corrected on a surface for the hole's periodic images. Each functional takes the same structure, which r²SCAN+rVV10 in our DFT code relaxed, mostly from a learned potential's proposal. Each element's binding energies are tied to one measured line, so the functionals' agreement on their size shows little, and it's their changes between members that test them. The runs have a frozen core, and on our test molecules r²SCAN's 2p shifts of Al, Si, P and S were on average 6 to 7% larger than all-electron PySCF's, by up to 0.6 eV, and some metals' were off by as large a share or more. A small shift whose initial- and final-state parts nearly cancel can be off by a larger one. A member with unlike atoms of an element gives the sort that its note names. Unless the quantity names an element, that atom can be of another element from one member to the next, as the one that binds comes first. Outside metals each face has its own zero, its vacuum level, so a change of binding energy between faces includes that of their potentials, and spectra wouldn't show it as it stands. Members can differ in their site and coverage, and their own records have the known errors."], "members": [{"member": "bare Cu(111)", "note": "3d5/2 of I in SiH2I2, bonded to 3 Cu of the surface; its own record has a doubt; its sort is unchecked against measurements", "r²SCAN": 619.66, "RPBE": 619.73, "PBEsol": 619.7}, {"member": "bare Co(0001)", "note": "3d5/2 of I in SiH2I2, bonded to Si, and to 2 Co of the surface; its sort is unchecked against measurements", "r²SCAN": 620.74, "RPBE": 620.64, "PBEsol": 620.6}, {"member": "Ru(0001), with a quarter layer of O in hcp hollows (2×2)", "note": "3d5/2 of I in SiH2I2, bonded to Si, and to Ru of the surface; its sort is unchecked against measurements", "r²SCAN": 619.35, "RPBE": 619.45, "PBEsol": 619.43}, {"member": "Mo(110), with half a layer of O in threefold hollows (2×1)", "note": "3d5/2 of I in SiH2I2, bonded to Si, and to Mo of the surface; its sort is unchecked against measurements", "r²SCAN": 620.57, "RPBE": 620.54, "PBEsol": 620.49}, {"member": "bare W(110)", "note": "3d5/2 of I in SiH2I2, bonded to Si, and to W of the surface; its sort is unchecked against measurements", "r²SCAN": 619.62, "RPBE": 619.67, "PBEsol": 619.64}, {"member": "bare TiN(100)", "note": "3d5/2 of I in SiH2I2, bonded to Ti of the surface; its own record has a doubt; its sort is unchecked against measurements", "r²SCAN": 619.41, "RPBE": 619.42, "PBEsol": 619.38}], "agreement": {"margin": 0.1, "all methods": {"on_each_member's_sign": {"agree": 6, "disagree": 0}, "on_each_pair's_order": {"agree": 12, "disagree": 0, "too_close_to_tell": 3}}, "RPBE against r²SCAN": {"on_each_member's_sign": {"agree": 6, "disagree": 0}, "on_each_pair's_order": {"agree": 12, "disagree": 0, "too_close_to_tell": 3}, "mean_difference": 0.0167, "mean_absolute_difference_as_percent_of_the_mean_size": 0.0, "mean_absolute_difference_in_changes_between_members_as_percent_of_their_mean_size": 12.8}, "PBEsol against r²SCAN": {"on_each_member's_sign": {"agree": 6, "disagree": 0}, "on_each_pair's_order": {"agree": 13, "disagree": 0, "too_close_to_tell": 2}, "mean_difference": -0.0183, "mean_absolute_difference_as_percent_of_the_mean_size": 0.0, "mean_absolute_difference_in_changes_between_members_as_percent_of_their_mean_size": 14.4}}}, {"quantity": "shift from free SiH2I2's I bonded to Si, in eV", "methods_and_checks": ["Plane-wave PAW DFT in VASP 6.6.1, as the difference of total energies with and without a core hole, corrected on a surface for the hole's periodic images. Each functional takes the same structure, which r²SCAN+rVV10 in our DFT code relaxed, mostly from a learned potential's proposal. Each element's binding energies are tied to one measured line, so the functionals' agreement on their size shows little, and it's their changes between members that test them. The runs have a frozen core, and on our test molecules r²SCAN's 2p shifts of Al, Si, P and S were on average 6 to 7% larger than all-electron PySCF's, by up to 0.6 eV, and some metals' were off by as large a share or more. A small shift whose initial- and final-state parts nearly cancel can be off by a larger one. A member with unlike atoms of an element gives the sort that its note names. Unless the quantity names an element, that atom can be of another element from one member to the next, as the one that binds comes first. Outside metals each face has its own zero, its vacuum level, so a change of binding energy between faces includes that of their potentials, and spectra wouldn't show it as it stands. Members can differ in their site and coverage, and their own records have the known errors."], "members": [{"member": "bare Cu(111)", "note": "3d5/2 of I in SiH2I2, bonded to 3 Cu of the surface; counted from free SiH2I2's I bonded to Si; its own record has a doubt; its sort is unchecked against measurements", "r²SCAN": -2.12, "RPBE": -2.26, "PBEsol": -2.02}, {"member": "bare Co(0001)", "note": "3d5/2 of I in SiH2I2, bonded to Si, and to 2 Co of the surface; counted from free SiH2I2's I bonded to Si; its sort is unchecked against measurements", "r²SCAN": -0.89, "RPBE": -1.17, "PBEsol": -0.94}, {"member": "Ru(0001), with a quarter layer of O in hcp hollows (2×2)", "note": "3d5/2 of I in SiH2I2, bonded to Si, and to Ru of the surface; counted from free SiH2I2's I bonded to Si; its sort is unchecked against measurements", "r²SCAN": -2.08, "RPBE": -2.12, "PBEsol": -1.92}, {"member": "Mo(110), with half a layer of O in threefold hollows (2×1)", "note": "3d5/2 of I in SiH2I2, bonded to Si, and to Mo of the surface; counted from free SiH2I2's I bonded to Si; its sort is unchecked against measurements", "r²SCAN": -0.98, "RPBE": -1.15, "PBEsol": -1.0}, {"member": "bare W(110)", "note": "3d5/2 of I in SiH2I2, bonded to Si, and to W of the surface; counted from free SiH2I2's I bonded to Si; its sort is unchecked against measurements", "r²SCAN": -2.1, "RPBE": -2.24, "PBEsol": -2.09}, {"member": "bare TiN(100)", "note": "3d5/2 of I in SiH2I2, bonded to Ti of the surface; counted from free SiH2I2's I bonded to Si; its own record has a doubt; its sort is unchecked against measurements", "r²SCAN": -4.52, "RPBE": -4.54, "PBEsol": -4.37}, {"member": "β-Si₃N₄(0001) with 6.0 NH₂ and 6.0 NH per nm²", "note": "3d5/2 of I in SiH2I2, bonded to Si; the mean of 1 at -4.04 and 1 at -2.72 in r²SCAN; counted from free SiH2I2's I bonded to Si; its sort is unchecked against measurements", "r²SCAN": -3.38, "HSE06": -3.4, "PBEsol": -3.38}, {"member": "hydroxylated α-Al₂O₃(0001), with 15.3 bridging OH per nm²", "note": "3d5/2 of I in SiH2I2, bonded to Si; counted from free SiH2I2's I bonded to Si; its sort is unchecked against measurements", "r²SCAN": -3.36, "HSE06": -3.4, "PBEsol": -3.29}], "agreement": {"margin": 0.1, "all methods": {"on_each_member's_sign": {"agree": 8, "disagree": 0}, "on_each_pair's_order": {"agree": 23, "disagree": 0, "too_close_to_tell": 5}}, "PBEsol against r²SCAN": {"on_each_member's_sign": {"agree": 8, "disagree": 0}, "on_each_pair's_order": {"agree": 23, "disagree": 0, "too_close_to_tell": 5}, "mean_difference": 0.0525, "mean_absolute_difference_as_percent_of_the_mean_size": 2.9, "mean_absolute_difference_in_changes_between_members_as_percent_of_their_mean_size": 6.5}, "RPBE against r²SCAN": {"on_each_member's_sign": {"agree": 6, "disagree": 0}, "on_each_pair's_order": {"agree": 11, "disagree": 0, "too_close_to_tell": 4}, "mean_difference": -0.132, "mean_absolute_difference_as_percent_of_the_mean_size": 6.2, "mean_absolute_difference_in_changes_between_members_as_percent_of_their_mean_size": 7.8}, "HSE06 against r²SCAN": {"on_each_member's_sign": {"agree": 2, "disagree": 0}, "on_each_pair's_order": {"agree": 0, "disagree": 0, "too_close_to_tell": 1}, "mean_difference": -0.03, "mean_absolute_difference_as_percent_of_the_mean_size": 0.9, "mean_absolute_difference_in_changes_between_members_as_percent_of_their_mean_size": null}}}, {"quantity": "shift from the substrate's own line, of a surface atom that the species has changed, in eV", "methods_and_checks": ["Plane-wave PAW DFT in VASP 6.6.1, as the difference of total energies with and without a core hole, corrected on a surface for the hole's periodic images. Each functional takes the same structure, which r²SCAN+rVV10 in our DFT code relaxed, mostly from a learned potential's proposal. Each element's binding energies are tied to one measured line, so the functionals' agreement on their size shows little, and it's their changes between members that test them. The runs have a frozen core, and on our test molecules r²SCAN's 2p shifts of Al, Si, P and S were on average 6 to 7% larger than all-electron PySCF's, by up to 0.6 eV, and some metals' were off by as large a share or more. A small shift whose initial- and final-state parts nearly cancel can be off by a larger one. A member with unlike atoms of an element gives the sort that its note names. Unless the quantity names an element, that atom can be of another element from one member to the next, as the one that binds comes first. Outside metals each face has its own zero, its vacuum level, so a change of binding energy between faces includes that of their potentials, and spectra wouldn't show it as it stands. Members can differ in their site and coverage, and their own records have the known errors."], "members": [{"member": "bare Cu(111)", "note": "2p3/2 of surface Cu bonded to 9 Cu, and to Si and I of the species; its own record has a doubt; its sort is unchecked against measurements", "r²SCAN": 0.3, "RPBE": 0.29, "PBEsol": 0.29}, {"member": "bare Co(0001)", "note": "2p3/2 of surface Co bonded to 9 Co, and to I of the species; its own record has a doubt; its sort is unchecked against measurements", "r²SCAN": -0.14, "RPBE": -0.19, "PBEsol": -0.19}, {"member": "Ru(0001), with a quarter layer of O in hcp hollows (2×2)", "note": "3d5/2 of surface Ru bonded to 9 Ru, and to I of the species; its sort is unchecked against measurements", "r²SCAN": -0.4, "RPBE": -0.37, "PBEsol": -0.35}, {"member": "Mo(110), with half a layer of O in threefold hollows (2×1)", "note": "3d5/2 of surface Mo bonded to O and 10 Mo, and to I of the species; its sort is unchecked against measurements", "r²SCAN": 0.18, "RPBE": 0.13, "PBEsol": 0.14}, {"member": "bare W(110)", "note": "4f7/2 of surface W bonded to H and 10 W, and to Si of the species; its sort is unchecked against measurements", "r²SCAN": -0.34, "RPBE": -0.32, "PBEsol": -0.33}, {"member": "bare TiN(100)", "note": "2p3/2 of surface Ti bonded to 5 N, and to Si of the species; its own record has a doubt; its sort is unchecked against measurements", "r²SCAN": 0.14, "RPBE": 0.07, "PBEsol": 0.04}, {"member": "β-Si₃N₄(0001) with 6.0 NH₂ and 6.0 NH per nm²", "note": "1s of surface N bonded to 2 H and Si, and to Si of the species; its sort is unchecked against measurements", "r²SCAN": 2.77, "HSE06": 2.78, "PBEsol": 2.56}, {"member": "hydroxylated α-Al₂O₃(0001), with 15.3 bridging OH per nm²", "note": "1s of surface O bonded to H and Al, and to Si of the species; its sort is unchecked against measurements", "r²SCAN": 2.65, "HSE06": 2.66, "PBEsol": 2.47}], "agreement": {"margin": 0.1, "all methods": {"on_each_member's_sign": {"agree": 7, "disagree": 0, "too_close_to_tell": 1}, "on_each_pair's_order": {"agree": 25, "disagree": 0, "too_close_to_tell": 3}}, "PBEsol against r²SCAN": {"on_each_member's_sign": {"agree": 7, "disagree": 0, "too_close_to_tell": 1}, "on_each_pair's_order": {"agree": 25, "disagree": 0, "too_close_to_tell": 3}, "mean_difference": -0.0662, "mean_absolute_difference_as_percent_of_the_mean_size": 9.4, "mean_absolute_difference_in_changes_between_members_as_percent_of_their_mean_size": 7.9}, "RPBE against r²SCAN": {"on_each_member's_sign": {"agree": 5, "disagree": 0, "too_close_to_tell": 1}, "on_each_pair's_order": {"agree": 13, "disagree": 0, "too_close_to_tell": 2}, "mean_difference": -0.0217, "mean_absolute_difference_as_percent_of_the_mean_size": 15.3, "mean_absolute_difference_in_changes_between_members_as_percent_of_their_mean_size": 14.0}, "HSE06 against r²SCAN": {"on_each_member's_sign": {"agree": 2, "disagree": 0}, "on_each_pair's_order": {"agree": 1, "disagree": 0}, "mean_difference": 0.01, "mean_absolute_difference_as_percent_of_the_mean_size": 0.4, "mean_absolute_difference_in_changes_between_members_as_percent_of_their_mean_size": 0.0}}}, {"quantity": "Si 2p3/2 binding energy from the clean face's vacuum level, in eV", "methods_and_checks": ["Plane-wave PAW DFT in VASP 6.6.1, as the difference of total energies with and without a core hole, corrected on a surface for the hole's periodic images. Each functional takes the same structure, which r²SCAN+rVV10 in our DFT code relaxed, mostly from a learned potential's proposal. Each element's binding energies are tied to one measured line, so the functionals' agreement on their size shows little, and it's their changes between members that test them. The runs have a frozen core, and on our test molecules r²SCAN's 2p shifts of Al, Si, P and S were on average 6 to 7% larger than all-electron PySCF's, by up to 0.6 eV, and some metals' were off by as large a share or more. A small shift whose initial- and final-state parts nearly cancel can be off by a larger one. A member with unlike atoms of an element gives the sort that its note names. Unless the quantity names an element, that atom can be of another element from one member to the next, as the one that binds comes first. Outside metals each face has its own zero, its vacuum level, so a change of binding energy between faces includes that of their potentials, and spectra wouldn't show it as it stands. Members can differ in their site and coverage, and their own records have the known errors."], "members": [{"member": "β-Si₃N₄(0001) with 6.0 NH₂ and 6.0 NH per nm²", "note": "2p3/2 of Si in SiH2I2, bonded to 2 H and 2 I, and to N of the surface; its sort is unchecked against measurements", "r²SCAN": 105.23, "HSE06": 105.32, "PBEsol": 105.11}, {"member": "hydroxylated α-Al₂O₃(0001), with 15.3 bridging OH per nm²", "note": "2p3/2 of Si in SiH2I2, bonded to 2 H and 2 I, and to O of the surface; its sort is unchecked against measurements", "r²SCAN": 105.9, "HSE06": 106.0, "PBEsol": 105.78}], "agreement": {"margin": 0.1, "all methods": {"on_each_member's_sign": {"agree": 2, "disagree": 0}, "on_each_pair's_order": {"agree": 1, "disagree": 0}}, "HSE06 against r²SCAN": {"on_each_member's_sign": {"agree": 2, "disagree": 0}, "on_each_pair's_order": {"agree": 1, "disagree": 0}, "mean_difference": 0.095, "mean_absolute_difference_as_percent_of_the_mean_size": 0.1, "mean_absolute_difference_in_changes_between_members_as_percent_of_their_mean_size": 1.5}, "PBEsol against r²SCAN": {"on_each_member's_sign": {"agree": 2, "disagree": 0}, "on_each_pair's_order": {"agree": 1, "disagree": 0}, "mean_difference": -0.12, "mean_absolute_difference_as_percent_of_the_mean_size": 0.1, "mean_absolute_difference_in_changes_between_members_as_percent_of_their_mean_size": 0.0}}}, {"quantity": "I 3d5/2 binding energy from the clean face's vacuum level, in eV", "methods_and_checks": ["Plane-wave PAW DFT in VASP 6.6.1, as the difference of total energies with and without a core hole, corrected on a surface for the hole's periodic images. Each functional takes the same structure, which r²SCAN+rVV10 in our DFT code relaxed, mostly from a learned potential's proposal. Each element's binding energies are tied to one measured line, so the functionals' agreement on their size shows little, and it's their changes between members that test them. The runs have a frozen core, and on our test molecules r²SCAN's 2p shifts of Al, Si, P and S were on average 6 to 7% larger than all-electron PySCF's, by up to 0.6 eV, and some metals' were off by as large a share or more. A small shift whose initial- and final-state parts nearly cancel can be off by a larger one. A member with unlike atoms of an element gives the sort that its note names. Unless the quantity names an element, that atom can be of another element from one member to the next, as the one that binds comes first. Outside metals each face has its own zero, its vacuum level, so a change of binding energy between faces includes that of their potentials, and spectra wouldn't show it as it stands. Members can differ in their site and coverage, and their own records have the known errors."], "members": [{"member": "β-Si₃N₄(0001) with 6.0 NH₂ and 6.0 NH per nm²", "note": "3d5/2 of I in SiH2I2, bonded to Si; the mean of 1 at 622.60 and 1 at 623.92 in r²SCAN; its sort is unchecked against measurements", "r²SCAN": 623.26, "HSE06": 623.24, "PBEsol": 623.27}, {"member": "hydroxylated α-Al₂O₃(0001), with 15.3 bridging OH per nm²", "note": "3d5/2 of I in SiH2I2, bonded to Si; its sort is unchecked against measurements", "r²SCAN": 623.28, "HSE06": 623.24, "PBEsol": 623.36}], "agreement": {"margin": 0.1, "all methods": {"on_each_member's_sign": {"agree": 2, "disagree": 0}, "on_each_pair's_order": {"agree": 0, "disagree": 0, "too_close_to_tell": 1}}, "HSE06 against r²SCAN": {"on_each_member's_sign": {"agree": 2, "disagree": 0}, "on_each_pair's_order": {"agree": 0, "disagree": 0, "too_close_to_tell": 1}, "mean_difference": -0.03, "mean_absolute_difference_as_percent_of_the_mean_size": 0.0, "mean_absolute_difference_in_changes_between_members_as_percent_of_their_mean_size": null}, "PBEsol against r²SCAN": {"on_each_member's_sign": {"agree": 2, "disagree": 0}, "on_each_pair's_order": {"agree": 0, "disagree": 0, "too_close_to_tell": 1}, "mean_difference": 0.045, "mean_absolute_difference_as_percent_of_the_mean_size": 0.0, "mean_absolute_difference_in_changes_between_members_as_percent_of_their_mean_size": null}}}]}